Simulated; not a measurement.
{"formula": "Na2Ca(SO4)2", "space_group": "C2/c", "property": "Seebeck coefficient against doping and temperature", "of": {"carriers": "electrons"}, "method": {"name": "Boltzmann equation at a constant relaxation time, on r²SCAN's bands with spin–orbit coupling", "program": "The DFT code and BoltzTraP2 26.3.1", "known_error": "In our only tests with gaps over 1 eV in r²SCAN, on three oxides and TiCoSb, whose gaps reach 2.2 eV, it fell short of all 14 measured coefficients, typically by a third."}, "notes": ["BoltzTraP2 interpolated the bands from 109 k-points that symmetry leaves distinct, and misses further points near the edges by about 2 meV.", "Each mass is that of one parabolic band with as many electrons and the same conductivity or Seebeck coefficient.", "The values without an axis are for grains of all orientations side by side. In so low a symmetry the axes are the conductivity's principal ones, which are found anew at each doping and temperature.", "While one sign of carrier conducts, the coefficient depends on how the relaxation time changes with energy, and not on its length. The second set of values has scattering in proportion to the density of states, which in doped crystals missed measurements by more, nearly always falling short, and sometimes had the wrong sign.", "The highest power factor is sought among the dopings of 10¹⁷ to 10²¹ per cm³ that give the coefficient the carriers' own sign, and leave the Fermi level within 0.5 eV of the gap.", "Doping only moves the Fermi level in the static crystal's bands, which is crude at 10²¹ per cm³. Phonon drag and polarons are left out, and whether the crystal can be so doped or so heated isn't calculated.", "The remaining notes are on the crystal's structure and ground state.", "The gap in r²SCAN is typically 20 to 30% too narrow, by our tests."], "caution": "Some of these results are doubtful; see the notes after them.", "structure": {"cell": {"a": 10.04, "b": 8.278, "c": 8.473, "beta": 111.32}, "sites": [["Na", "8f", 0.1402, 0.0526, 0.4353], ["Ca", "4e", 0, 0.5604, 0.25], ["S", "8f", 0.1852, 0.285, 0.1891], ["O", "8f", 0.1134, 0.128, 0.1331], ["O", "8f", 0.1241, 0.4139, 0.0615], ["O", "8f", 0.1597, 0.2278, 0.7748], ["O", "8f", 0.1616, 0.3354, 0.3455]], "relaxed_in": "r²SCAN", "starting_structure": "a measured one from the Crystallography Open Database"}, "values": {"net_doping_per_cm3": [1e+18, 1e+19, 1e+20, 1e+21], "seebeck_coefficient_microvolt_per_K": {"300 K": [-413, -222, -73, null], "600 K": [-504, -308, -131, null], "900 K": [-557, -360, -174, null]}, "seebeck_coefficient_with_scattering_by_density_of_states_microvolt_per_K": {"300 K": [-364, -179, -48, null], "600 K": [-455, -261, -94, null], "900 K": [-508, -311, -132, null]}, "seebeck_coefficient_by_axis_microvolt_per_K": {"best conducting": {"300 K": [-413, -222, -73, null], "600 K": [-504, -308, -132, null], "900 K": [-557, -360, -175, null]}, "second": {"300 K": [-414, -222, -73, null], "600 K": [-504, -308, -131, null], "900 K": [-557, -360, -174, null]}, "third": {"300 K": [-413, -222, -73, null], "600 K": [-503, -307, -130, null], "900 K": [-556, -359, -174, null]}}, "conductivity_over_relaxation_time_1e18_per_ohm_m_s": {"300 K": [0.052, 0.52, 5.0, null], "600 K": [0.051, 0.5, 4.9, null], "900 K": [0.049, 0.49, 4.8, null]}, "conductivity_over_relaxation_time_by_axis_1e18_per_ohm_m_s": {"best conducting": {"300 K": [0.055, 0.54, 5.3, null], "600 K": [0.053, 0.53, 5.2, null], "900 K": [0.052, 0.52, 5.1, null]}, "second": {"300 K": [0.053, 0.53, 5.1, null], "600 K": [0.052, 0.52, 5.0, null], "900 K": [0.05, 0.5, 4.9, null]}, "third": {"300 K": [0.048, 0.48, 4.6, null], "600 K": [0.047, 0.47, 4.5, null], "900 K": [0.046, 0.46, 4.5, null]}}, "fermi_level_above_the_conduction_band_bottom_eV": {"300 K": [-0.06, 0.01, 0.14, null], "600 K": [-0.17, -0.05, 0.12, null], "900 K": [-0.31, -0.12, 0.1, null]}, "conductivity_mass_in_electron_masses": {"300 K": [0.54, 0.55, 0.56, null], "600 K": [0.56, 0.56, 0.57, null], "900 K": [0.57, 0.57, 0.58, null]}, "seebeck_mass_in_electron_masses": {"300 K": [0.54, 0.54, 0.54, null], "600 K": [0.54, 0.54, 0.55, null], "900 K": [0.55, 0.55, 0.55, null]}, "highest_power_factor_over_relaxation_time_1e10_W_per_m_K2_s": {"300 K": 3.1, "600 K": 8.5, "900 K": 15}, "doping_at_that_power_factor_per_cm3": {"300 K": 4e+19, "600 K": 1e+20, "900 K": 2e+20}, "seebeck_coefficient_at_that_power_factor_microvolt_per_K": {"300 K": -130, "600 K": -131, "900 K": -135}, "gap_of_these_bands_eV": 6.47}, "ground_state": {"method": "r²SCAN", "program": "dft", "energy_above_hull_meV_per_atom": 0, "magnetic_order": "none"}, "notes_on_the_results": {"notes": ["The bands have a gap of 6.47 eV, against a gap of 6.47 eV without spin–orbit coupling.", "Within 0.3 eV of their bottom, the conduction bands have minima at Γ (one valley).", "A null Seebeck coefficient at one doping is where the Fermi level would lie over 0.5 eV beyond the gap, which wasn't calculated."]}, "run_times": {"this_property": ["r²SCAN+SOC single point with band energies, 3 runs (26 atoms, 32 k-points): from 34 s (bands at 25 k-points) to 47 s (bands at 80 k-points) on 16 vCPUs (AMD EPYC), summing to 2.1 min.", "BoltzTraP2, band interpolation and Boltzmann transport (26 atoms, 14 bands, 109 irreducible k-points): 5 s on 4 vCPUs (Intel Xeon).", "BoltzTraP2, band interpolation and search for valleys (26 atoms, 14 bands, 109 irreducible k-points): 3 s on 4 vCPUs (Intel Xeon).", "Together these used 34 vCPU-minutes."]}}